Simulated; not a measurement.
{"formula": "CaAg2SiSe4", "space_group": "I222", "property": "point defect", "of": {"defect": "Ca vacancy"}, "method": {"name": "HSE06 supercell at one k-point, with the atoms held where r²SCAN+rVV10 left them after a search in PBEsol, and corrected for its size", "program": "VASP 6.6.1, with our DFT code for the band gap and the permittivities, and pydefect 0.10.1 for the correction"}, "notes": ["Charges from +2 to −2 were calculated, in a supercell of 48 atoms whose images lie 10.4 Å apart. There, at one mean-value k-point, away from Γ, VASP relaxed 23 defect structures with PBEsol, and then, with r²SCAN+rVV10, the best at each charge that the defect held. A relaxation stops, often at its first step in the second functional, once it is predicted to gain under 4 meV more in the first or 8 meV in the second, and that gain is counted. One that runs out of steps may have up to 50 meV left. The size correction (after Kumagai and Oba) uses a static permittivity of 11.0 to 18.7 by axis.", "A shallow level's depth isn't the hybrid's own, since the model takes its mass and permittivity from the study in r²SCAN.", "The remaining notes are on the crystal's structure and ground state.", "r²SCAN+rVV10 puts Cu's and Ag's filled d levels too high, so such a compound's gap is typically 0.6 to 1.1 eV too narrow, and can close."], "caution": "Some of these results are doubtful; see the notes after them.", "values": {"host_band_gap_eV": 0.8, "stable_charges": [0, -1, -2], "transition_levels": [{"charges": "0/-1", "above_valence_band_eV": 0.02, "below_conduction_band_eV": 0.78, "kind": "shallow acceptor"}, {"charges": "-1/-2", "above_valence_band_eV": 0.08, "below_conduction_band_eV": 0.73, "kind": "shallow acceptor"}]}, "structure": {"cell": {"a": 7.099, "b": 7.331, "c": 7.322}, "sites": [["Ag", "4g", 0, 0.2983, 0], ["Ca", "2b", 0.5, 0, 0], ["Si", "2c", 0, 0, 0.5], ["Se", "8k", 0.1851, 0.1773, 0.318]], "relaxed_in": "r²SCAN+rVV10", "starting_structure": "a calculated one, made by putting other elements into a structure from the Materials Project or the Crystallography Open Database and relaxing it with the learned potential PET-OMat"}, "ground_state": {"method": "r²SCAN+rVV10", "program": "our DFT code", "energy_above_hull_meV_per_atom": 42, "magnetic_order": "none"}, "notes_on_the_results": {"notes": ["VASP then ran HSE06 on two of the defect's structures and on the perfect cell, with the atoms held. Those are the states that were stable in r²SCAN or might become so, and the hybrid hasn't tested any other charge. The valence-band top is the perfect cell's highest level, moved by r²SCAN's step from its k-point to the true top, and the gap of 0.8 eV is HSE06's by our DFT code.", "As the Fermi level rises through the gap, the defect's charge goes from 0 to −1, then −2. (0/−1) is shallow: no deeper state of its hole was found, and a hydrogen-like model with a calculated band mass of 0.32 free-electron masses binds it by roughly 0.02 eV. (−1/−2) is shallow: no deeper state of its hole was found, and a hydrogen-like model with a calculated band mass of 0.32 free-electron masses binds it by roughly 0.079 eV. No positive state was found to be stable in the gap.", "Counting from the valence-band top, the study from r²SCAN+rVV10's energies, in the same gap, has (0/−1) shallow, about 0.02 eV from the valence-band top by a hydrogen-like model; (−1/−2) shallow, about 0.079 eV from the valence-band top by a hydrogen-like model.", "At a charge of −2, its 8 nearest Se (at first 3.02 to 3.48 Å away) move by 0.1 to 0.3 Å outwards, and its 2 nearest Si (at first 3.67 Å away) move about 0.05 Å outwards.", "In HSE06 some of the charge is in a band at a charge of −1, so that state is left out.", "At a charge of +2 and 0 at least one starting structure didn't settle, or rearranged the whole cell, and is left out. At a charge of 0 or above, the vacancy's holes can bond the anions around it in many ways. So further starting structures brought those anions together, or moved one towards the empty site. The most promising new structures, if any, were also relaxed in r²SCAN+rVV10, and count where it finds them clearly lower. A still lower one isn't ruled out.", "These further numbers aren't settled. A state at a charge of −1 isn't counted, since some of the charge is in a band. If it is counted, then by HSE06's own states, at −1 and −2, (−1/−2) lies 0.44 eV inside the valence band. The energy of so spread a hole depends on the cell. At its one k-point, the perfect crystal's highest filled level lies 0.74 eV below the valence-band top, and the hole gains up to 0.11 eV by exchange with itself."], "on_the_method": {"known_error": "This sort of defect wasn't checked systematically, but donors' levels deeper than 0.1 eV were 0.3 eV from measured ones on average, and anion vacancies' 0.5 eV."}}, "run_times": {"this_property": ["Our DFT code, r²SCAN single point, 2 runs (8 atoms): 9 s (4×4×4 k-mesh) and 13 s (192 k-points) on 4 vCPUs (AMD EPYC).", "Our DFT code, r²SCAN single point with band energies, 2 runs (8 atoms, 108 k-points): 13 s (bands at 8 k-points) and 32 s (bands at 102 k-points) on 4 vCPUs (AMD EPYC).", "Our DFT code, HSE06 single point, 2 runs (8 atoms, 96 k-points): 8.1 to 8.9 min each on 16 vCPUs.", "Our DFT code, r²SCAN single point with band energies (8 atoms, 108 k-points, bands at 4 k-points): 13 s on 4 vCPUs (AMD EPYC).", "Our DFT code, r²SCAN DFPT Γ-point phonons, permittivity and Born charges with their ground state (8 atoms, 108 k-points, 500-point k-mesh for the density and further k-points of its own for the field's response): 3.3 min on 4 vCPUs (AMD EPYC 9R45).", "pydefect, finite-size charge corrections, 12 runs: 2 to 3 s each on 4 vCPUs, summing to 26 s.", "Its runs, timed or not, include those on the perfect crystal, and the semilocal search for the defect's structures."]}}